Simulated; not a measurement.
{"formula": "Na5CuO2(OH)2", "space_group": "Pnma", "property": "relaxed structure and formation energy", "method": {"name": "r²SCAN", "program": "dft", "known_error": "On oxides and halides in our tests, it missed measured formation enthalpies by 0.07 eV per atom and volumes by 1% on average. Its competing phases and elements may have used any of our builds. Put on one zero, their energies agreed within 0.13 meV per atom in nine of ten, but about one magnetic run in fifty ended in another state."}, "notes": ["The hull is built from a list of measured and predicted phases of these elements, in the same method. Most of those were relaxed by a learned potential and then loosely by DFT, which in a few left the potential's cell as it was.", "In our tests the cohesive energies of 22 transition metals missed by 0.4 eV per atom on average, and a compound carries its elements' errors in proportion.", "A label such as Na1 counts that element's sites, in the structure's order.", "The formation energy is relative to bcc Na, fcc Cu, O₂ molecules and H₂ molecules.", "Our list of phases has no other structure of this formula, so none was compared.", "r²SCAN binds monovalent Cu in oxides too weakly against divalent Cu and the metal, by about 0.1 eV for each Cu atom in our test against measurement. So it makes Cu₂O unstable against CuO and Cu, though the real one is stable.", "r²SCAN puts Cu's and Ag's filled d levels too high, so such a compound's gap is typically 0.8 to 1.5 eV too narrow, and can close."], "values": {"formation_energy_eV_per_atom": -1.342, "energy_above_hull_meV_per_atom": 0, "cohesive_energy_eV_per_atom": 3.45, "band_gap_eV": 1.99, "gap_is_direct": true, "least_direct_gap_eV": 1.99, "density_g_per_cm3": 2.6, "volume_Å3_per_atom": 13.02, "magnetic_order": "none", "dimensions_of_bonding": 3, "is_polar": false, "nearest_neighbours_Å": {"O–H": 0.97, "Cu–O": 1.77, "Na–O": 2.23}, "neighbours": {"Na1": "4 O (1 at 2.23, 1 at 2.33 and 2 at 2.40 Å) [NaO₄, with angles of 92, 95, 116 and 138°]", "Na2": "6 O at 2.36 to 2.55 Å [NaO₆ octahedron, angles 83 to 107°]", "Na3": "4 O (1 at 2.28, 1 at 2.29 and 2 at 2.66 Å, the nearest two 139° apart) [NaO₄, with angles of 93, 94, 139 and 158°]", "Na4": "4 O (2 at 2.25, 1 at 2.35 and 1 at 2.38 Å) [NaO₄, with angles of 92 to 156°]", "Cu": "2 O at 1.77 and 1.81 Å (170° apart)", "O1 and O2": "1 Cu at 1.77 to 1.81 Å and 5 Na at 2.23 to 2.53 Å", "O3": "1 H at 0.97 Å and 6 Na at 2.35 to 2.66 Å", "H": "1 O at 0.97 Å"}, "shortest_distances_of_other_pairs_Å": {"Na–Cu": 2.79, "Na–Na": 2.84}, "lowest_mixture_of_other_formulas": [{"formula": "Na3CuO2", "space_group": "P4_2/mnm", "share_of_atoms": 0.5, "formation_energy_eV_per_atom": -1.242, "structure_is_from": "the Materials Project"}, {"formula": "NaOH", "space_group": "Pbcm", "share_of_atoms": 0.5, "formation_energy_eV_per_atom": -1.439, "structure_is_from": "the Materials Project"}], "energy_above_that_mixture_meV_per_atom": -2}, "measured": ["Measured at an unlisted temperature: a = 6.074 Å, b = 8.912 Å and c = 12.010 Å (Amann and Möller, Zeitschrift für anorganische und allgemeine Chemie 627, 2571, 2001; COD 1534538). The relaxed volume is 3.9% smaller. In the measured cell, the relaxed fractional coordinates put every atom but H within 0.09 Å of its measured place, and every H within 0.20 Å. A measured place of H is often rough, above all where it was found with X-rays, which hardly see H and put it too near the atom that it is bonded to.", "Measured: volume 13.54 Å³/atom (diffraction)."], "structure": {"cell": {"a": 5.992, "b": 8.779, "c": 11.879}, "sites": [["Na", "4c", 0.0557, 0.25, 0.0424], ["Na", "4c", 0.4159, 0.25, 0.2295], ["Na", "4c", 0.4243, 0.25, 0.7033], ["Na", "8d", 0.2456, 0.0051, 0.3601], ["Cu", "4c", 0.0023, 0.25, 0.5244], ["O", "4c", 0.195, 0.25, 0.411], ["O", "4c", 0.2701, 0.25, 0.8786], ["O", "8d", 0.133, 0.0473, 0.1728], ["H", "8d", 0.2423, 0.0054, 0.1216]], "relaxed_in": "r²SCAN", "before_relaxation": {"source": "a measured one from the Crystallography Open Database", "space_group": "Pnma", "cell": {"a": 6.074, "b": 8.912, "c": 12.01}, "sites": [["Na", "4c", 0.0517, 0.25, 0.0406], ["Na", "4c", 0.4138, 0.25, 0.2294], ["Na", "4c", 0.4363, 0.25, 0.7069], ["Na", "8d", 0.242, 0.0056, 0.3612], ["Cu", "4c", 0.0036, 0.25, 0.524], ["O", "4c", 0.1936, 0.25, 0.4104], ["O", "4c", 0.2741, 0.25, 0.8789], ["O", "8d", 0.1309, 0.0464, 0.1717], ["H", "8d", 0.214, 0.01, 0.1288]]}}, "notes_on_the_results": {"notes": ["DFT reaches this structure both by itself and after a learned potential has taken the relaxation's first steps. No distortion of lower symmetry was looked for, except any that an order of spins or orbitals brings, so the crystal may be unstable against one.", "Through its 4 to 6 O, each Na shares faces with 0 to 5 Na, edges with 3 to 4 Na, and corners with 7 to 10 Na (Na–O–Na 82 to 170°). That count leaves out Cu.", "The relaxed crystal is itself among the listed phases, one from the Materials Project, and the Materials Project or the COD lists a sample in its space group.", "No moments survive from a start with parallel spins.", "The band gap is direct, at Γ."]}, "run_times": {"relaxation_and_ground_state": ["The learned potential PET-MAD, first guess at the structure, which DFT may not use (48 atoms): 17 s on 4 vCPUs (AMD EPYC).", "r²SCAN single point, 3 runs (48 atoms): from 18 s (80 k-points) to 21 s (16 k-points, spin-polarised) on 16 vCPUs (AMD EPYC), summing to 60 s.", "r²SCAN relaxation, 2 runs (48 atoms): 15 s (12 k-points, 6 steps) and 17 s (16 k-points, 4 steps) on 16 vCPUs (AMD EPYC).", "r²SCAN single point with band energies, 2 runs (48 atoms, 16 k-points): 14 s (bands at 15 k-points) and 19 s (bands at 42 k-points) on 16 vCPUs (AMD EPYC).", "Together these used 34 vCPU-minutes."]}}